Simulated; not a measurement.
{"formula": "Rb2Mg(SeO4)2·6H2O", "space_group": "P2_1/c", "property": "orbital make-up of the electronic states", "method": {"name": "r²SCAN, with Löwdin's projections of the states", "program": "our DFT code", "known_error": "In our tests on 61 crystals, our DFT code and VASP agreed within 0.05 eV on a centre and 1 point on a share nine times in ten, but another choice of orbitals often changes a share by 10 to 60% of itself, and typically moves a centre by 0.1 eV, or by 0.3 for an early metal's d and 0.7 for a metal's p."}, "notes": ["Our DFT code projects the states on free atoms' orbitals, made orthogonal by Löwdin's method, and our own script averages over energy, so counts and shares are approximate.", "A shell's centre is the mean energy of the middle 80% of its filled states, over all its element's atoms, and its marks are the means around their 10% and 90% points. Its count includes its share of the bonds, so a formally empty shell has one too.", "What a shell has below the lowest energy that is counted, as in the 2s bands of N, O and F, is left out, so its count can be short.", "Energies are from the valence-band top, and states are counted down to −12 eV, or −17 for Rb 4p. A shell may have gaps between its marks, so its centre is a mean and needn't be a level. Weight in a distant band can pull a mark far out, and the centre too.", "The shares of the highest filled and the lowest empty state are means over any states that are degenerate with them. Those within 0.3 eV can differ, since a flatter band nearby can outweigh that state.", "These states are calculated without spin–orbit coupling, which would split Rb 4p and Se 4p.", "The remaining notes are on the crystal's structure and ground state.", "The gap in r²SCAN is typically 20 to 30% too narrow, by our tests."], "caution": "Some of these results are doubtful; see the notes after them.", "structure": {"cell": {"a": 6.347, "b": 12.575, "c": 9.351, "beta": 104.96}, "sites": [["Rb", "4e", 0.3382, 0.1559, 0.6321], ["Mg", "2a", 0, 0, 0], ["H", "4e", -0.0057, 0.184, 0.8534], ["H", "4e", 0.0738, 0.5949, 0.7664], ["H", "4e", 0.0926, 0.1256, 0.24], ["H", "4e", 0.3152, 0.0885, 0.209], ["H", "4e", 0.3295, 0.6383, 0.5259], ["H", "4e", 0.3375, 0.5574, 0.401], ["Se", "4e", 0.2722, 0.6374, 0.0956], ["O", "4e", 0.0195, 0.109, 0.8336], ["O", "4e", 0.0407, 0.6801, 0.1258], ["O", "4e", 0.1631, 0.1079, 0.1615], ["O", "4e", 0.2258, 0.5677, 0.9423], ["O", "4e", 0.2889, 0.5655, 0.4919], ["O", "4e", 0.403, 0.5607, 0.2335], ["O", "4e", 0.4312, 0.7396, 0.0868]], "relaxed_in": "r²SCAN", "starting_structure": "a calculated one from the Materials Project"}, "values": {"filled_shells": {"Rb 4p": {"electrons_per_atom": 6.0, "centre_eV": -7.89, "lower_mark_eV": -8.0, "upper_mark_eV": -7.8}, "H 1s": {"electrons_per_atom": 0.4, "centre_eV": -6.28, "lower_mark_eV": -7.3, "upper_mark_eV": -3.6}, "Se 4p": {"electrons_per_atom": 1.4, "centre_eV": -4.61, "lower_mark_eV": -5.7, "upper_mark_eV": -3.2}, "O 2p": {"electrons_per_atom": 5.0, "centre_eV": -2.27, "lower_mark_eV": -6.3, "upper_mark_eV": -0.1}}, "shares_within_0.3_eV_of_the_valence_band_top_percent": {"O 2p": 99, "the rest": 1}, "shares_within_0.3_eV_of_the_conduction_band_bottom_percent": {"O 2p": 25, "H 1s": 8, "the rest": 67}, "shares_of_the_highest_filled_state_percent": {"O 2p": 99, "the rest": 1}, "shares_of_the_lowest_empty_state_percent": {"O 2p": 22, "H 1s": 8, "the rest": 70}}, "ground_state": {"method": "r²SCAN", "program": "our DFT code", "energy_above_hull_meV_per_atom": 0, "magnetic_order": "none"}, "notes_on_the_results": {"notes": ["The highest energy at which Rb 4p holds most of the states is −7.75 eV, and the next band begins 0.80 eV above that.", "The rest of the states lies in shells that aren't named, such as most elements' outer s, or in no orbital, as between the atoms. At the conduction-band bottom it is so large that the named shells are a poor description. Most metals' empty p shells aren't projected on, so their neighbours' counts and shares take in part of that weight."]}, "run_times": {"this_property": ["Our DFT code, r²SCAN single point with density of states (62 atoms, 36 k-points, 270-point k-mesh for the density of states): 2.4 min on 16 vCPUs (Intel Xeon)."]}}